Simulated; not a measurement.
{"material": "amorphous Sn₇₃Zn₂₇ oxide", "nominal_atomic_percent": {"O": 63.37, "Sn": 26.74, "Zn": 9.89}, "how_its_cells_were_made": "The learned potential PET-MAD-S 1.6 cooled 6 melts of about 101 atoms (starting temperature 3300 to 3800 K) at 73 to 85 K/ps, with its pressure corrected to DFT's, to 45% of their starting temperature, and then to 300 K in a few ps. VASP, in r²SCAN+rVV10 without spin, then relaxed each glass's atoms and volume at 0 K. Springs kept the hot anions from pairing. So fast a quench leaves more disorder than a real glass has, and the composition may really crystallise or unmix.", "cells": 6, "density": {"method": "The volume that VASP's r²SCAN+rVV10 gave after the learned potential's quench.", "known_error": "It was 4% from the measured density (root mean square) in 45 oxide glasses and dense films.", "g_per_cm3": 6.4}, "thermal_conductivity": {"method": "Calculated by the harmonic theory of Allen and Feldman, in r²SCAN+rVV10 without spin, by our plane-wave PAW DFT code. That relaxed each cell's atoms again at its volume, to 0.003 eV/Å, and found its force constants by perturbation theory, at 500 eV and Γ. They were interpolated to 4×4×4 wavevectors, with the long-ranged forces of the Born charges. A mode's diffusivity sums its couplings to the others by the heat flux, and we gave that sum's delta function a Gaussian's standard deviation of 1 to 1.1 meV, which is four spacings of the lower half of the modes. The modes have Bose–Einstein statistics, and the structure is frozen at every temperature. Anharmonicity, the long free paths of sound waves, any electrons' heat and a film's interfaces are left out.", "known_error": "It usually reads low, and it failed its check on films. For about 55 bulk oxide glasses at room temperature, it gave a median 0.8 of the measured value, and 0.65 to 1.1 for eight in ten. About a quarter of those were measured as diffusivities, which we multiplied by our own heat capacities. For 19 oxide and nitride films the median was 0.8 too, but that range was 0.5 to 1.6, and it predicted the changes between one laboratory's films no better than assuming none. In–Zn and In–Ga–Zn oxides read 0.45 to 0.75, and no oxide of Hf or Zr could be checked. Other temperatures are nearly unchecked, and the cold values can be much lower still, as Si₃N₄'s was at 100 K.", "numerical_tests": "In tests on three to fourteen oxide cells each, other k-points, a higher cutoff or HSE06 moved the value at 300 K by under 2%. Twice the atoms moved Al₂O₃'s by 2%, and SiO₂'s by −1 ± 8%. VASP's force constants, with our own sum, agreed within 3% in two cells.", "at_300_k_w_per_m_k": 0.817, "its_standard_error_over_the_cells": 0.01, "by_cell_at_300_k_w_per_m_k": {"1": 0.833, "2": 0.767, "3": 0.821, "4": 0.864, "5": 0.787, "6": 0.831}, "thermal_diffusivity_at_300_k_mm2_per_s": 0.324, "by_temperature_w_per_m_k": {"100 K": 0.445, "150 K": 0.593, "200 K": 0.695, "250 K": 0.767, "300 K": 0.817, "400 K": 0.879, "500 K": 0.912, "600 K": 0.933}}, "minimum_thermal_conductivity": {"method": "Cahill and Pohl's formula, for comparison, with the speeds of sound from Voigt's averages of VASP's r²SCAN+rVV10 elastic constants. For those a learned potential proposed how the ions follow a strain.", "known_error": "For about 75 oxides and nitrides, the value at 300 K was a median 1.0 times the measured one, and 0.7 to 1.6 for eight in ten. Such cells' Young's moduli average about a fifth under the measured ones, so the speeds are probably a tenth low.", "longitudinal_and_transverse_speeds_km_per_s": [5.35, 2.76], "at_300_k_w_per_m_k": 0.99, "at_high_temperature_w_per_m_k": 1.1}, "thermodynamics": {"method": "Our harmonic sums over the same r²SCAN+rVV10 modes of our DFT code, at constant volume.", "known_error": "They weren't checked against measurements. They leave out anharmonicity, expansion, the glass transition and the configurational entropy.", "heat_capacity_j_per_g_k": {"100 K": 0.169, "150 K": 0.25, "200 K": 0.312, "250 K": 0.359, "300 K": 0.394, "400 K": 0.438, "500 K": 0.462, "600 K": 0.477}, "vibrational_entropy_at_300_k_j_per_k_and_mole_of_atoms": 20.4, "zero_point_energy_mev_per_atom": 66.6}, "vibrations": {"method": "Our sums over the same harmonic r²SCAN+rVV10 modes and Allen–Feldman diffusivities of our DFT code, with the cells pooled. A participation ratio is 1 where all atoms share a mode's energy equally.", "known_error": "They weren't checked against measurements. In four cells of various glasses, VASP's wavenumbers agreed within about 5 cm⁻¹ (root mean square). So small a cell describes the lowest band poorly, and overstates a localised mode's participation ratio.", "columns": ["per cent of the modes", "their mean diffusivity in mm²/s", "per cent of the conductivity at 300 K", "their mean participation ratio at Γ", "per cent of the infrared intensity at Γ, by the Born charges of every cell"], "by_wavenumber_per_cm": {"0 to 50": [1.4, 1.008, 5.6, 0.15, 0.2], "50 to 100": [7.9, 0.498, 15.7, 0.27, 1.1], "100 to 150": [10.8, 0.419, 17.8, 0.32, 2.0], "150 to 200": [9.9, 0.387, 14.6, 0.37, 4.0], "200 to 250": [9.3, 0.333, 11.4, 0.4, 6.9], "250 to 300": [8.2, 0.259, 7.5, 0.4, 8.2], "300 to 350": [6.3, 0.206, 4.3, 0.32, 8.8], "350 to 400": [5.1, 0.194, 3.1, 0.24, 8.7], "400 to 450": [5.5, 0.216, 3.4, 0.24, 11.0], "450 to 500": [6.5, 0.261, 4.5, 0.26, 13.3], "500 to 550": [6.4, 0.266, 4.2, 0.28, 12.4], "550 to 600": [5.5, 0.255, 3.1, 0.26, 8.6], "600 to 650": [5.3, 0.22, 2.4, 0.21, 5.2], "650 to 700": [5.0, 0.179, 1.6, 0.18, 4.6], "700 to 750": [3.6, 0.104, 0.6, 0.1, 2.6], "750 to 800": [2.5, 0.049, 0.2, 0.05, 1.9], "800 to 850": [0.6, 0.02, 0.0, 0.03, 0.4], "850 to 900": [0.1, 0.008, 0.0, 0.01, 0.1]}}, "dielectric_response": {"method": "Perturbation theory in r²SCAN+rVV10 by our DFT code, on a shifted 2×2×2 mesh, with the ions' part from the harmonic modes at Γ. One soft mode can dominate that part in a cell, so these are medians over every cell.", "known_error": "These weren't themselves checked against measurements. In 356 oxide cells both constants were a median 2% above those of a method in VASP, whose static constant erred by about 25% against measured oxides. That one was 1.6 to 1.8 times too high for five of nine films with much La or Zr, and only 0.4 to 0.6 of the four highest measured constants, those of Nb₂O₅, SrTa₂O₆, LaLuO₃ and a bismuth borate.", "electronic_dielectric_constant": 4.31, "static_dielectric_constant": 15.1, "mean_born_charges_e": {"O": -2.07, "Sn": 4.08, "Zn": 2.26}}, "run_times": ["r²SCAN+rVV10 relaxation, perturbation theory with a field and Allen–Feldman sums in our DFT code, 6 runs (101 atoms): 628 to 826 s each on 16 vCPUs (AMD EPYC)."]}